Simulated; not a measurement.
{"formula": "CsPd2S3", "space_group": "R-3m", "property": "band gap", "method": {"name": "HSE06, without phonons or spin–orbit coupling, but for the values that name the coupling", "program": "dft", "known_error": "In our tests on nine compounds of Pd, Pt or Ir without moments, none an oxide, fluoride or chloride, HSE06 missed the measured gap by 0.3 eV on average, either way."}, "notes": ["Coordinates of k are in the reciprocal axes of the conventional cell."], "structure": {"cell": {"a": 6.98, "c": 21.165}, "sites": [["Cs", "6c", 0, 0, 0.1951], ["Pd", "3a", 0, 0, 0], ["Pd", "9e", 0.5, 0, 0], ["S", "18h", 0.1631, 0.8369, 0.6087]], "relaxed_in": "r²SCAN+rVV10", "starting_structure": "a calculated one from the Alexandria database"}, "values": {"band_gap_eV": 1.8, "gap_type": "indirect, but nearly direct", "valence_top_at": "zone-boundary point k = (0.5, 0, 0.5)", "conduction_bottom_at": "zone-boundary point k = (0, 0.5, 1)", "least_direct_gap_eV": 1.81, "least_direct_gap_at": "zone-boundary point k = (0, 0.5, 1)", "band_gap_with_spin_orbit_eV": 1.76}, "ground_state": {"method": "r²SCAN+rVV10", "program": "dft", "energy_above_hull_meV_per_atom": 6, "band_gap_eV": 1.16, "magnetic_order": "none"}, "notes_on_the_results": {"notes": ["The gap with spin–orbit coupling is HSE06's, less the 0.04 eV that the coupling takes from the gap in r²SCAN on this structure."]}, "run_times": {"this_property": ["HSE06 single point (12 atoms, 4×4×4 k-mesh): 27 s on 16 vCPUs (Intel Xeon).", "r²SCAN single point, 2 runs (12 atoms): 12 s (50 k-points) and 25 s (162 k-points) on 4 vCPUs (Intel Xeon).", "r²SCAN single point with band energies, 2 runs (12 atoms, 50 k-points): 23 s (bands at 25 k-points) and 30 s (bands at 30 k-points) on 4 vCPUs (Intel Xeon).", "r²SCAN+SOC single point with band energies (12 atoms, 50 k-points, with a search for the band edges over many further k-points): 15 s on 16 vCPUs (Intel Xeon).", "Together these used 17 vCPU-minutes.", "Of these, the runs added for a study of the band edges with spin–orbit coupling (methods run: r²SCAN, r²SCAN+SOC) used 10 vCPU-minutes.", "A calculation may also rest on runs that weren't added for it."]}}